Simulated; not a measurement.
{"formula": "Sn5S2I6", "space_group": "C2/m", "property": "relaxed structure and formation energy", "method": {"name": "r²SCAN+rVV10", "program": "our DFT code", "known_error": "On layered crystals in our tests, it missed measured formation enthalpies by 0.08 eV per atom and volumes by 1.9% on average. Its competing phases and elements may have used any of our builds. Put on one zero, their energies agreed within 0.13 meV per atom in nine of ten, but about one magnetic run in fifty ended in another state."}, "notes": ["A learned potential took the relaxation's first steps, and DFT finished it. No distortion of lower symmetry was looked for, except any that an order of spins or orbitals brings, so the crystal may be unstable against one.", "The values with spin–orbit coupling rest on a further run, with no atom moved. All the others leave it out. In our tests on six compounds, our DFT code and VASP differed by 0.01 eV per atom on average in the coupling's effect on the formation energy.", "The hull is built from a list of measured and predicted phases of these elements, in the same method. Most of those were relaxed by a learned potential and then loosely by DFT, which in a few left the potential's cell as it was.", "A label such as Sn1 counts that element's sites, in the structure's order.", "Our list of phases has no other structure of this formula, so none was compared.", "The gap in r²SCAN+rVV10 is typically 20 to 30% too narrow, by our tests.", "With spin–orbit coupling a gap in r²SCAN+rVV10 is usually too narrow, so it needn't be nearer the real one than the gap without."], "structure": {"cell": {"a": 14.187, "b": 4.384, "c": 14.384, "beta": 97.79}, "sites": [["Sn", "2a", 0, 0, 0], ["Sn", "4i", 0.1286, 0, 0.4712], ["Sn", "4i", 0.2232, 0, 0.759], ["S", "4i", 0.2836, 0, 0.5925], ["I", "4i", 0.1149, 0, 0.2069], ["I", "4i", 0.3639, 0, 0.0626], ["I", "4i", 0.4201, 0, 0.3537]], "relaxed_in": "r²SCAN+rVV10", "before_relaxation": {"source": "a guess, made by putting other elements into another crystal's structure, and relaxing or resizing it with learned potentials", "space_group": "C2/m", "cell": {"a": 14.589, "b": 4.414, "c": 14.571, "beta": 98.51}, "sites": [["Sn", "2a", 0, 0, 0], ["Sn", "4i", 0.1316, 0, 0.4697], ["Sn", "4i", 0.2227, 0, 0.7562], ["S", "4i", 0.2824, 0, 0.5923], ["I", "4i", 0.1209, 0, 0.2039], ["I", "4i", 0.3687, 0, 0.0638], ["I", "4i", 0.4176, 0, 0.3551]]}}, "values": {"formation_energy_eV_per_atom": -0.529, "energy_above_hull_meV_per_atom": 4, "cohesive_energy_eV_per_atom": 3.01, "band_gap_eV": 1.41, "gap_is_direct": false, "least_direct_gap_eV": 1.48, "density_g_per_cm3": 5.32, "volume_Å3_per_atom": 34.09, "magnetic_order": "none", "formation_energy_with_spin_orbit_eV_per_atom": -0.511, "band_gap_with_spin_orbit_eV": 1.31, "least_direct_gap_with_spin_orbit_eV": 1.37, "dimensions_of_bonding": 2, "is_polar": false, "nearest_neighbours_Å": {"Sn–S": 2.62, "Sn–I": 3.13}, "neighbours": {"Sn1": "6 I (4 at 3.13 and 2 at 3.19 Å) [SnI₆ octahedron]", "Sn2": "3 S (1 at 2.62 and 2 at 2.74 Å), 5 I (2 at 3.48, 1 at 3.78 and 2 at 3.88 Å) and 1 Sn at 3.85 Å", "Sn3": "1 S at 2.65 Å and 6 I (2 at 3.17, 2 at 3.27 and 2 at 3.71 Å)", "S": "4 Sn (1 at 2.62, 1 at 2.65 and 2 at 2.74 Å)", "I1": "4 Sn (2 at 3.17, 1 at 3.19 and 1 at 3.78 Å)", "I2": "4 Sn (2 at 3.13 and 2 at 3.71 Å, the nearest two 89° apart)", "I3": "6 Sn (2 at 3.27, 2 at 3.48 and 2 at 3.88 Å)"}, "lowest_mixture_of_other_formulas": [{"formula": "Sn2SI2", "space_group": "Pnma", "share_of_atoms": 0.769, "formation_energy_eV_per_atom": -0.536, "structure_is_from": "the Materials Project"}, {"formula": "SnI2", "space_group": "P3m1", "share_of_atoms": 0.231, "formation_energy_eV_per_atom": -0.523, "structure_is_by_analogy": true}], "energy_above_that_mixture_meV_per_atom": 4}, "notes_on_the_results": {"notes": ["Through its 6 I, Sn1 shares edges with 4 Sn, and corners with 10 Sn (Sn–I–Sn 114 to 153°). Through its 3 S and 5 I, Sn2 shares faces with 4 Sn, edges with 7 Sn, and corners with 5 Sn. Through its 1 S and 6 I, Sn3 shares faces with 3 Sn, edges with 4 Sn, and corners with 8 Sn.", "The strongest bonds, judged by their lengths, form layers, and the shortest contact between those is Sn–I at 3.71 Å.", "The formation energy is relative to grey Sn, orthorhombic S₈ and solid I₂.", "No moments survive from a start with parallel spins.", "The band gap is indirect, from a point near k = (0, 0.2, 0) to the zone-boundary point k = (1, 0, −0.5). The least direct gap lies at the zone-boundary point k = (1, 0, 0). Here k is in the reciprocal axes of the conventional cell."]}, "run_times": {"relaxation_and_ground_state": ["The learned potential PET-MAD, first guess at the structure, which DFT may not use (13 atoms): 16 s on 4 vCPUs (AMD EPYC).", "Our DFT code, r²SCAN+rVV10 single point, 2 runs (13 atoms): 10 s (25 k-points) and 17 s (24 k-points, spin-polarised) on 4 vCPUs.", "Our DFT code, r²SCAN+rVV10 relaxation, 2 runs (13 atoms): 16 s (24 k-points, 8 steps) and 17 s (96 k-points, 2 steps) on 16 vCPUs (Intel Xeon).", "Our DFT code, r²SCAN+rVV10 single point with band energies, 2 runs (13 atoms, 24 k-points): 8 s (bands at 18 k-points) and 18 s (bands at 64 k-points) on 16 vCPUs (Intel Xeon).", "Our DFT code, r²SCAN+rVV10+SOC single point with band energies, 2 runs (13 atoms, 25 k-points): 11 s (with a search for the band edges over many further k-points) and 12 s (bands at 10 k-points) on 16 vCPUs (Intel Xeon).", "Together these used 25 vCPU-minutes."]}}